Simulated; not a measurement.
{"formula": "RbLiPbO3", "space_group": "P2_1/m", "property": "refractive index and optical absorption", "method": {"name": "r²SCAN by independent particles, moved to HSE06's gap, without excitons, local fields, phonons or spin–orbit coupling", "program": "dft", "known_error": "In our tests on 54 crystals with direct gaps over 1.2 eV, it missed the refractive index measured below the gap by 3% on average, while Abbe numbers were about a quarter too high, and absorption near the edge was often only half the measured."}, "notes": ["If p, d or f levels of Pb form a band edge, spin–orbit coupling mixes them, which can brighten a weak or forbidden transition, though not one that parity forbids, and can shrink the spread between polarisations.", "The onsets share the error of HSE06's gap. In our tests on 150 semiconductors to which it gave 1 to 4 eV, HSE06 missed the measured gap by 0.3 eV on average, and was up to about 1 eV too narrow in ionic ones.", "The remaining notes are on the crystal's structure and ground state.", "The gap in r²SCAN is typically 20 to 30% too narrow, by our tests."], "values": {"refractive_index_at_long_wavelengths": 1.92, "electronic_permittivity": 3.68, "refractive_index_at_589_nm": 2.0, "refractive_index_at_589_nm_by_polarisation": {"at 27° from a": 1.9, "along b": 2.03, "at 47° from c": 2.06}, "birefringence_at_long_wavelengths": 0.146, "birefringence_at_589_nm": 0.165, "abbe_number": 13, "onset_of_direct_absorption_at_1_per_μm_eV": 2.89, "onset_above_band_gap_eV": 0.23, "onset_of_direct_absorption_at_10_per_μm_eV": 3.67, "direct_absorption_at_589_nm_per_μm": 0, "efficiency_of_an_ideal_solar_cell_0.5_μm_thick_by_direct_absorption_percent": 5.2}, "structure": {"cell": {"a": 7.603, "b": 3.436, "c": 7.781, "beta": 109.99}, "sites": [["Rb", "2e", 0.2149, 0.25, 0.2571], ["Li", "2e", 0.0777, 0.25, 0.5929], ["Pb", "2e", 0.6809, 0.25, 0.1538], ["O", "2e", 0.1423, 0.25, 0.8606], ["O", "2e", 0.5256, 0.25, 0.8578], ["O", "2e", 0.8206, 0.25, 0.4387]], "relaxed_in": "r²SCAN", "starting_structure": "a calculated one from the Alexandria database"}, "ground_state": {"method": "r²SCAN", "program": "dft", "energy_above_hull_meV_per_atom": 0, "magnetic_order": "none"}, "notes_on_the_results": {"notes": ["Every transition is moved up by 0.94 eV, which makes the least direct gap 2.81 eV, as in HSE06. The band gap in HSE06 is 2.67 eV, and without phonons nothing is absorbed between the two.", "The transition across r²SCAN's least direct gap, at Γ, is weak: its Kane energy 2|p|²/m is 0.25 eV, as a mean over polarisations. The first transition at that point whose mean Kane energy is 1 eV or more lies 0.41 eV higher.", "Some polarisation reaches 1 per μm at 2.84 eV, and at 3.17 eV all of them do, a spread of 0.33 eV. The first polarisation lies at 19° from c and the last at 40° from a, 89° apart.", "Up to 10 eV, the mean ε₂, smoothed by 0.1 eV, has 5 peaks, of which the lowest in energy and the most prominent are 2.4 at 4.6 eV, 2.8 at 6.8 eV, 5.3 at 7.7 eV and 4.1 at 8.4 eV.", "Sunlight (AM1.5G) offers 4.3 mA/cm² above the band gap of 2.67 eV, of which a film 500 nm thick on a mirror, with no reflection at its front, absorbs 2.4 by direct transitions. With only the radiative loss of a perfect absorber with that gap, a film's efficiency would be 5.2%."]}, "run_times": {"this_property": ["HSE06 single point with band energies (12 atoms, 48 k-points, bands at 5 k-points): 19 s on 16 vCPUs (Intel Xeon).", "r²SCAN single point with independent-particle optics (12 atoms, 96 k-points, 48-point k-mesh for the optics, 84 bands, k·p interpolation between the k-points): 66 s on 4 vCPUs (Intel Xeon).", "r²SCAN single point with independent-particle optics (12 atoms, 96 k-points, 1 k-point for the optics, 19 empty bands): 31 s on 4 vCPUs (Intel Xeon).", "Together these used 12 vCPU-minutes."]}}